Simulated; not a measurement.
{"formula": "Co2P", "space_group": "Pnma", "property": "surface energy and work function", "of": {"face": "(1 0 0)", "termination": "Co, with Co at 0.57 Å, P at 1.15 Å, P at 1.26 Å, Co at 1.84 Å, Co at 2.44 Å and Co at 2.84 Å beneath it as cut"}, "method": {"name": "r²SCAN on a slab", "program": "dft", "known_error": "In our r²SCAN tests on four faces of Fe and Ni, work functions were 0.25 to 1.0 eV too low, and Fe's mean surface energy matched measurement; other magnets' are untested."}, "notes": ["The slab was started in the crystal's magnetic order, and no other was tried at the face.", "The surface stress is rough: in our test on one face of a metal, it went from 0.8 to 1.9 N/m with the mesh and the thickness.", "The moments are sizes, for each element's outermost atoms, however deep those lie. Each is within a sphere whose radius is about 0.4 of its atom's shortest bond, so a change in that bond at the face changes the value by that alone.", "The cut breaks 45.0 Co–Co (2.50 to 2.79 Å) and 27.0 Co–P (2.21 to 2.45 Å) bonds per nm², for the two new faces together.", "The slab is bare and stoichiometric. A learned potential (PET-OMat) chose its cut and starting positions, from which r²SCAN relaxed it. A reconstruction may have been missed, and no other thickness was tried.", "The remaining notes are on the crystal's structure and ground state.", "A real form can lie above another if it is made at high pressure or temperature. DFT can also misrank two forms, as r²SCAN puts rutile above anatase, and hcp Co above bcc.", "r²SCAN puts the magnetic metals Cr, Fe and Co too low in energy beside many of their compounds, so one that has been made can seem unstable, most of all where that element is among its competing phases.", "r²SCAN can give a metal moments that are too large, or that the real one lacks, and can choose the wrong order."], "caution": "The crystal's structure or ground state is in some doubt; see the notes after the results.", "values": {"surface_energy_J_per_m2": 1.94, "work_function_eV": 4.17, "tensile_surface_stress_averaged_over_directions_N_per_m": -0.9, "outer_atoms_move_out_from_slab_middle_A": {"Co": -0.39}, "moment_within_spheres_of_topmost_atoms_μB": {"Co": 1.15}, "their_moment_within_spheres_in_the_crystal_μB": {"Co": 1.23}}, "structure": {"cell": {"a": 5.737, "b": 3.455, "c": 6.435}, "sites": [["Co", "4c", 0.0374, 0.25, 0.1673], ["Co", "4c", 0.1397, 0.25, 0.5656], ["P", "4c", 0.2597, 0.25, 0.878]], "relaxed_in": "r²SCAN", "starting_structure": "a measured one from the Crystallography Open Database", "slab": {"atoms": 48, "thickness_A": 11.5, "surface_cell": {"a": 3.45, "b": 12.87, "gamma": 90.0}}}, "ground_state": {"method": "r²SCAN", "program": "dft", "energy_above_hull_meV_per_atom": 50, "magnetic_order": "antiferromagnetic"}, "notes_on_the_results": {"notes": ["Another cut of this face gives 2.01 J/m².", "The remaining notes are on the crystal's structure and ground state.", "The crystal lies 50 meV per atom above another structure of this formula, one built by analogy with a form of Rh₂P, in space group Fm-3m.", "In its magnetic order, a distortion shifts atoms by up to 0.01 Å, which is averaged out in the structure that is given."]}, "run_times": {"this_property": ["The learned potential PET-OMat, first guess at the structure, which DFT may not use (24 atoms): 9 s on 4 vCPUs (AMD EPYC).", "The learned potential PET-OMat, screening and relaxations of candidate slabs, 3 runs (at most 96 atoms): from 1.8 min (1 face) to 4.1 min (9 faces) on 16 vCPUs, summing to 9.6 min.", "r²SCAN relaxation in a fixed cell, 4 runs (48 atoms, spin-polarised, cell with vacuum): from 89 s (33 k-points, 6 steps) to 4.1 min (55 k-points, 5 steps) on 16 vCPUs (AMD EPYC), summing to 11 min.", "r²SCAN single point, 7 runs (spin-polarised): from 1.9 min (48 atoms, 80 k-points, cell with vacuum) to 3.3 min (48 atoms, 112 k-points, cell with vacuum) on 16 vCPUs (AMD EPYC), summing to 17 min.", "Together these used 10 vCPU-hours.", "These runs were for 4 cuts of its faces together."]}}